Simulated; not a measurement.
{"formula": "C12H16Cl3N8Ru", "space_group": "C2/c", "property": "band gap", "method": {"name": "HSE06, without phonons or spin–orbit coupling", "program": "dft", "known_error": "In our one test on a magnet of a 4d or 5d metal HSE06's gap was about 2 eV wider than the measured one, and in 44 magnetic insulators of 3d metals it missed by 0.7 eV on average."}, "notes": ["An atomic sphere holds only a third to three quarters of a 4d or 5d ion's spin.", "Coordinates of k are in the reciprocal axes of the conventional cell.", "The remaining notes are on the crystal's structure and ground state.", "r²SCAN+rVV10 can choose the wrong magnetic order, or give one to a crystal that really has none."], "caution": "The crystal's structure or ground state is in some doubt; see the notes after the results.", "values": {"band_gap_eV": 2.06, "gap_type": "direct", "valence_top_at": "zone-boundary point k = (0, 1, 0)", "conduction_bottom_at": "zone-boundary point k = (0, 1, 0)", "least_direct_gap_eV": 2.06, "sizes_of_the_largest_moments_within_atomic_spheres_μB": {"Ru": 0.64}}, "structure": {"cell": {"a": 9.544, "b": 18.481, "c": 9.643, "beta": 89.65}, "sites": [["Ru", "4e", 0, 0.1339, 0.25], ["C", "8f", 0.0846, 0.1705, 0.5517], ["C", "8f", 0.0959, 0.3472, 0.931], ["C", "8f", 0.1792, 0.1509, 0.6505], ["C", "8f", 0.1953, 0.3289, 0.8352], ["C", "8f", 0.2102, 0.0925, 0.0257], ["C", "8f", 0.224, 0.0914, 0.4578], ["N", "8f", 0.1136, 0.1327, 0.4317], ["N", "8f", 0.1576, 0.3964, 0.0174], ["N", "8f", 0.184, 0.1331, 0.1365], ["N", "8f", 0.2336, 0.3984, 0.411], ["H", "8f", -0.011, 0.3304, 0.9461], ["H", "8f", -0.0019, 0.2078, 0.5565], ["H", "8f", 0.1088, 0.4232, 0.0975], ["H", "8f", 0.1371, 0.0562, 0.9766], ["H", "8f", 0.1551, 0.4264, 0.3627], ["H", "8f", 0.1922, 0.167, 0.7569], ["H", "8f", 0.1911, 0.292, 0.7489], ["H", "8f", 0.2248, 0.4441, 0.6155], ["Cl", "4e", 0, 0.0071, 0.25], ["Cl", "4e", 0, 0.2605, 0.25], ["Cl", "4e", 0, 0.4881, 0.25]], "relaxed_in": "r²SCAN+rVV10", "starting_structure": "a measured one from the Crystallography Open Database"}, "ground_state": {"method": "r²SCAN+rVV10", "program": "dft", "energy_above_hull_meV_per_atom": 185, "band_gap_eV": 0.65, "magnetic_order": "antiferromagnetic", "kind_of_order_is_decided_in_this_method": false}, "notes_on_the_results": {"notes": ["The conduction bands are as low at the zone-boundary point k = (0, 1, 0.5), to within 0.01 eV.", "The remaining notes are on the crystal's structure and ground state.", "The magnetic order is undecided, since the lowest states are too close to rank with confidence.", "The gap depends on the order: in r²SCAN+rVV10 and on the same k-points, another state, with a net moment of 1.0 μB per formula unit, has a gap that is 0.11 eV narrower.", "The ground state leaves out spin–orbit coupling, which is strong on Ru, and can change or remove the moments, and with them the order and any gap."]}, "run_times": {"this_property": ["HSE06 single point with band energies (80 atoms, 12 k-points, bands at 4 k-points, spin-polarised): 5.7 min on 32 vCPUs (Intel Xeon)."]}}